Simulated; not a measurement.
{"formula": "Hf2CuAg3", "space_group": "P4mm", "property": "optical response and colour of a metal", "method": {"name": "r²SCAN", "program": "dft", "known_error": "In our tests on 21 metals, its reflectance near 633 nm missed the measured one by 4 percentage points in the median, but by 19 to 28 in copper, TiN and AuAl₂, and in an earlier test by 38 in VN."}, "notes": ["The spectrum is that of independent particles, without local fields or spin–orbit coupling. The free electrons' damping isn't calculated, but taken as 0.1 eV. The transitions between bands are smeared by 0.1 eV, and their lifetimes, which would smooth peaks and dips, are left out.", "A reflectance is a flat surface's at normal incidence, and the colour is that of its mirror reflection in daylight. They and ε are means over polarisations. The film is free-standing and has that mean ε, and the sunlight is AM1.5G. The sphere is far smaller than the wavelength, and a value for a range is a mean over photon energy.", "r²SCAN puts the filled d bands of Ag too high, so any transitions from them begin too low, in a true metal by some tenths of an eV. These are the figures of the magnetic order that is given, and can change much with that order. The plasma energy and colour can be far off if the moments are false.", "The lowest plasmon is taken as the first energy at which ε₁ rises through zero with an ε₂ under 2, or under 5 if that zero is sharp. The strongest peak of energy loss can lie far higher. Over 8 eV ε₁ often grazes zero, so the plasmon can be many eV wide, and another zero could have counted. Its energy hasn't been tested against measurement."], "caution": "The crystal's structure or ground state is in some doubt; see the notes after the results.", "structure": {"cell": {"a": 3.439, "c": 8.904}, "sites": [["Hf", "1a", 0, 0, 0], ["Hf", "1b", 0.5, 0.5, 0.4845], ["Cu", "1a", 0, 0, 0.3263], ["Ag", "1a", 0, 0, 0.6613], ["Ag", "1b", 0.5, 0.5, 0.1758], ["Ag", "1b", 0.5, 0.5, 0.8225]], "relaxed_in": "r²SCAN", "starting_structure": "a calculated one from the Open Quantum Materials Database"}, "values": {"unscreened_plasma_energy_of_free_electrons_eV": 3.48, "least_unscreened_plasma_energy_over_polarisations_eV": 2.92, "polarisation_of_plasmon_and_onset": "across c", "lowest_plasmon_eV": 11.43, "interband_onset_eV": null, "reflectance_percent": {"450 nm": 50, "550 nm": 53, "633 nm": 53, "650 nm": 53}, "permittivity_at_633_nm": {"ε1": 4.2, "ε2": 24}, "interband_ε2": {"0.5 eV": 18, "0.75 eV": 26, "1 eV": 29, "1.25 eV": 22, "1.5 eV": 21, "2 eV": 23, "3 eV": 11, "5 eV": 10}, "colour_CIELAB": {"L*": 78, "a*": 0, "b*": 3, "C*": 3}, "sunlight_absorbed_by_an_opaque_piece_percent": 48, "daylight_through_a_10_nm_film_percent": 22, "width_of_hyperbolic_range_eV": 0.0, "absorption_of_a_small_sphere_in_water_um2_per_um3": {"400 to 700 nm": 15, "700 to 1350 nm": 5.2}, "mean_interband_ε2_from_800_to_2500_nm": 24}, "ground_state": {"method": "r²SCAN", "program": "dft", "energy_above_hull_meV_per_atom": 105, "magnetic_order": "ferromagnetic", "kind_of_order_is_decided_in_this_method": false}, "notes_on_the_results": {"notes": ["The free electrons' plasma energy is 3.48 eV (3.7 across c and 2.9 along c). The plasmon is given for light polarised across c, where the crystal conducts best. That polarisation's ε₁ first rises through zero at 0.74 eV, but with an ε₂ of 25 that is too damped to count as a plasmon. The lowest zero that is sharp, or has little loss, is the plasmon at 11.43 eV.", "Up to 8 eV, the mean ε₂ of the transitions between bands has a local peak of 30 at 0.9 eV. For light polarised across c, the ε₂ of the transitions between bands is already over 1 at 0.3 eV, the lowest energy that is looked at, so no onset is given. A clear window, in which it stays under 1 just above the plasmon, is looked for only where the plasmon lies under 5 eV.", "At 633 nm, depending on the polarisation, it reflects 51% across c and 58% along c, a contrast of 7 points.", "The absorption of a small sphere of it in water has no strong, clear peak between 0.5 and 5 eV, but rises to 49 μm² per μm³ by 5 eV. The sphere's plasmon needs ε₁ near −3.5 and a small ε₂.", "From 2.12 eV to 3.71 eV, ε₁ is negative for one polarisation and positive for another, and that is the widest of several such stretches. But to count as hyperbolic it has to be larger in size than ε₂ in both, and no such range is 0.05 eV wide. Within that stretch it comes nearest at 2.96 eV, where ε is 3.6 + 12i across c and −6.3 + 8.8i along c.", "The remaining notes are on the crystal's structure and ground state.", "The magnetic order is undecided, since the lowest states are too close to rank with confidence. DFT often gives a metal weak moments that the real one lacks, so this one's may not be real."]}, "run_times": {"this_property": ["r²SCAN single point with independent-particle optics (6 atoms, 784 k-points, 196-point k-mesh for the optics, 108 bands, k·p interpolation between the k-points, spin-polarised): 3.9 min on 4 vCPUs (Intel Xeon)."]}}